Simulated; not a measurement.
{"formula": "K2CuNbS4", "space_group": "Fddd", "property": "the band gap as a Kohn–Sham gap plus an explicit derivative discontinuity", "method": {"name": "the GLLB-SC potential, starting from the crystal as relaxed in r²SCAN+rVV10", "program": "GPAW 26.7.0", "run_in": "GLLB-SC", "in_general": "Kuisma and colleagues' potential (2010) models exact exchange, and jumps when an electron is added. It runs self-consistently on the ground state's structure, in any antiferromagnetic order, without spin–orbit coupling. Against measured gaps (Tran and Blaha's list, 2017), at measured cells, ours err by 0.35 eV without bias for 29 common s–p semiconductors. They average 0.8 eV too high for 19 wide-gap insulators, and 0.9 too low for four copper(I) compounds. GPAW gives the levels and the discontinuity, and our own scripts find the band edges. Any check in JDFTx uses pseudopotentials from an atomic solver of our own, since it can't read GPAW's files."}, "values": {"band_gap_in_GLLB-SC_in_eV": 3.37, "excess_of_the_least_direct_gap_over_the_band_gap_in_GLLB-SC_in_eV": 0.26}, "structure": {"origin_choice": 2, "cell": {"a": 5.525, "b": 12.969, "c": 22.868}, "sites": [["K", "16g", 0.125, 0.125, 0.446], ["Cu", "8a", 0.125, 0.125, 0.125], ["Nb", "8b", 0.125, 0.125, 0.625], ["S", "32h", 0.1196, 0.2732, 0.9313]], "relaxed_in": "r²SCAN+rVV10", "starting_structure": "a measured one from the Crystallography Open Database"}, "notes_on_the_results": {"notes": ["Band gap in GLLB-SC, by GPAW, on the structure that r²SCAN+rVV10 gave: 3.37 eV, indirect, from a point near k = (0.47, 0, 0) to Γ. The least direct gap is 3.64 eV, at a point near k = (0.47, 0, 0). Here k is in the reciprocal axes of the conventional cell.", "The Kohn–Sham levels lie 2.44 eV apart, and the derivative discontinuity raises the empty ones by 0.94 eV.", "Band gap in r²SCAN+rVV10 itself, by our DFT code in the ground state: 2.20 eV, indirect, from a point near k = (0.47, 0, 0) to a point near k = (0, 0, 0.72)."]}, "run_times": {"this_calculation": ["GPAW, GLLB-SC ground state and band-edge search (16 atoms, 20 k-points): 6.5 min on 16 vCPUs (Intel Xeon)."]}}